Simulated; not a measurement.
{"material": "amorphous Si₂₈Te₇₂", "nominal_atomic_percent": {"Si": 28.0, "Te": 72.0}, "how_its_cells_were_made": "A learned potential (a NEP) cooled 6 melts of about 100 atoms (starting temperature 1200 K) at 0.7 K/ps, under 0.3 GPa, and another, PET-MAD, annealed them. VASP, in r²SCAN+rVV10 without spin, then relaxed each glass's atoms and volume at 0 K. The melts were cooled under a load, which was chosen to bring six trial glasses near their measured densities. So fast a quench leaves more disorder than a real glass has, and the composition may really crystallise or unmix.", "cell": "Number 5 of 6. One cell's values scatter about the glass's.", "atoms_in_the_cell": {"Si": 28, "Te": 72}, "structure": {"method": "A learned potential's quench, last relaxed in r²SCAN+rVV10 by our DFT code.", "cubic_cell_side_angstrom": 15.355, "positions_angstrom": {"Si": [[7.04, 10.7, 2.66], [3.7, 11.31, 10.54], [5.1, 4.82, 13.91], [6.32, 4.67, 6.32], [13.01, 12.63, 13.65], [6.73, 5.69, 0.07], [7.1, 11.46, 10.35], [12.36, 3.53, 12.6], [3.39, 13.01, 3.08], [11.89, 1.03, 9.65], [3.38, 14.87, 1.7], [11.87, 3.37, 6.8], [14.05, 2.03, 9.6], [13.42, 6.7, 13.99], [4.06, 10.97, 2.15], [5.23, 0.54, 14.09], [6.49, 13.63, 11.04], [1.02, 14.9, 4.55], [12.73, 15.0, 3.33], [7.52, 4.86, 3.0], [1.89, 6.66, 14.83], [12.19, 6.98, 7.45], [2.01, 7.46, 6.58], [14.48, 13.72, 10.27], [13.21, 5.19, 0.43], [9.87, 12.98, 2.05], [5.44, 2.26, 8.69], [4.04, 4.96, 6.75]], "Te": [[14.14, 0.44, 5.27], [10.55, 5.13, 8.01], [0.95, 12.6, 3.49], [4.61, 13.74, 5.16], [10.15, 14.98, 0.48], [6.95, 2.96, 4.59], [3.19, 2.75, 7.62], [6.2, 2.65, 12.89], [2.39, 5.53, 4.96], [14.69, 3.02, 11.8], [10.74, 8.97, 6.8], [2.38, 13.76, 15.03], [5.57, 6.25, 2.21], [0.42, 0.25, 9.18], [9.42, 8.47, 9.23], [13.67, 6.3, 5.45], [11.94, 3.6, 4.25], [13.61, 7.63, 9.42], [10.81, 1.17, 7.37], [4.89, 6.35, 11.94], [0.8, 7.18, 1.68], [13.77, 12.27, 0.65], [6.87, 14.07, 13.51], [4.05, 13.82, 10.54], [9.67, 11.15, 0.31], [4.16, 7.19, 7.99], [13.09, 10.38, 12.51], [11.65, 5.92, 12.36], [6.54, 11.34, 7.88], [11.44, 6.5, 1.72], [3.84, 10.74, 8.07], [9.52, 10.79, 10.73], [5.14, 9.72, 4.05], [11.99, 13.85, 9.79], [0.94, 7.08, 8.83], [2.79, 0.63, 13.5], [9.17, 6.32, 4.28], [0.04, 11.56, 9.34], [14.28, 9.78, 6.11], [3.7, 8.42, 14.58], [7.88, 12.87, 3.67], [7.92, 7.69, 14.43], [6.38, 0.19, 7.66], [15.21, 4.53, 1.76], [7.95, 15.35, 9.89], [14.8, 14.13, 12.71], [0.3, 6.88, 12.85], [1.57, 10.66, 11.63], [12.28, 2.95, 15.06], [5.55, 10.06, 11.72], [7.66, 6.45, 11.96], [2.08, 10.08, 0.86], [1.62, 9.55, 5.24], [5.57, 0.71, 1.22], [2.83, 4.26, 14.85], [7.1, 4.13, 8.66], [9.03, 9.21, 2.24], [11.68, 12.75, 3.86], [14.13, 14.94, 1.2], [2.35, 14.37, 6.64], [5.9, 11.24, 0.49], [12.34, 8.87, 14.83], [10.69, 1.21, 3.53], [2.06, 1.24, 2.99], [10.63, 13.62, 13.43], [7.03, 7.04, 5.87], [10.56, 2.16, 11.48], [12.82, 8.22, 3.62], [13.91, 12.38, 6.63], [8.35, 3.88, 0.81], [14.28, 3.57, 7.6], [4.2, 2.49, 10.84]]}}, "density": {"method": "The volume that VASP's r²SCAN+rVV10 gave after the learned potential's quench.", "known_error": "It was about 4% under the measured density in 32 chalcogenide glasses and films.", "g_per_cm3": 4.57}, "thermal_conductivity": {"method": "Calculated by the harmonic theory of Allen and Feldman, in r²SCAN+rVV10 without spin, by our plane-wave PAW DFT code. That relaxed the cell's atoms again at its volume, to 0.003 eV/Å, and found its force constants by perturbation theory, at 300 eV and Γ. They were interpolated to 4×4×4 wavevectors, with the long-ranged forces of the Born charges. A mode's diffusivity sums its couplings to the others by the heat flux, and we gave that sum's delta function a Gaussian's standard deviation of 0.31 meV, which is four spacings of the lower half of the modes. The modes have Bose–Einstein statistics, and the structure is frozen at every temperature. Anharmonicity, the long free paths of sound waves, any electrons' heat and a film's interfaces are left out.", "known_error": "It usually reads low, and it failed its check on changes. For about 35 chalcogenide glasses and films at room temperature, it gave a median of about 0.75 of the measured value, and 0.6 to 1.15 for eight in ten. Most bulk selenides read about 0.7, as did Ge₂Sb₂Te₅, the best-measured film, while one laboratory's films and two Te-rich glasses mostly read high. It followed the changes among bulk Ge–Ga–Se glasses, but among like tellurides it did worse than assuming none. Other temperatures are unchecked, and many such glasses soften or crystallise below 600 K.", "at_300_k_w_per_m_k": 0.107, "along_x_y_and_z_at_300_k_w_per_m_k": [0.102, 0.115, 0.105], "by_temperature_w_per_m_k": {"100 K": 0.0986, "150 K": 0.103, "200 K": 0.105, "250 K": 0.106, "300 K": 0.107, "400 K": 0.108, "500 K": 0.108, "600 K": 0.109}}, "dielectric_response": {"method": "Perturbation theory in r²SCAN+rVV10 by our DFT code, on one shifted k-point, with the ions' part from the harmonic modes at Γ. One soft mode can dominate that part in a cell.", "known_error": "These weren't checked against measurements, and defect levels in a quenched cell's gap can inflate them. In 99 chalcogenide cells the electronic constant was a median 6% above that of a method in VASP, and the static one 9%. In this cell, the program warned that the k-points may be too few for this response.", "electronic_dielectric_constant": 9.28, "static_dielectric_constant": 15.0, "mean_born_charges_e": {"Si": 1.78, "Te": -0.69}}, "run_times": ["r²SCAN+rVV10 relaxation, perturbation theory with a field and Allen–Feldman sums in our DFT code (100 atoms): 1,943 s on 16 vCPUs (AMD EPYC)."]}